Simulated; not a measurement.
{"formula": "HfO(SO4)", "space_group": "Pnma", "property": "shifts of the vibrations at Γ with pressure", "method": {"name": "harmonic modes at Γ, from force constants by perturbation theory in r²SCAN, in cells with 2% less and more volume, with the shape and atoms relaxed", "program": "The DFT code, with our own scripts for the modes and their slopes", "known_error": "In our tests on 14 insulators without moments, half of 62 measured slopes, all under 10 cm⁻¹ per GPa, were met within 0.4, and nine in ten within 1.1."}, "notes": ["A Grüneisen parameter is −d ln ν/d ln V, and a slope is that times the frequency over the bulk modulus, both at zero pressure and 0 K.", "A line whose frequency is imaginary or zero is given no shift.", "Under 50 cm⁻¹ neither a Grüneisen parameter nor a slope counts as a value, since a small error in the forces can change them much.", "In our tests, two codes' Grüneisen parameters differed by up to 0.15 for lines above 170 cm⁻¹, and mostly by up to 0.4 for those from 90 to 150, and none under 90 was compared. For a line near 90 cm⁻¹ that pressure softens fast, they were −5.9 and −4.4.", "Polar modes are taken at their transverse frequencies.", "A negative frequency is an imaginary one.", "Wavevectors q are in the reciprocal axes of the conventional cell.", "The values leave out spin–orbit coupling.", "The remaining notes are on the crystal's structure and ground state.", "The gap in r²SCAN is typically 20 to 30% too narrow, by our tests."], "caution": "Some of these results are doubtful; see the notes after them.", "structure": {"cell": {"a": 11.591, "b": 5.527, "c": 6.923}, "sites": [["Hf", "4c", 0.0606, 0.25, 0.1619], ["S", "4c", 0.3461, 0.25, 0.9737], ["O", "4a", 0, 0, 0], ["O", "4c", 0.2247, 0.25, 0.037], ["O", "4c", 0.4191, 0.25, 0.1483], ["O", "8d", 0.1323, 0.5304, 0.3617]], "relaxed_in": "r²SCAN", "starting_structure": "a guess, made by putting other elements into another crystal's structure, and relaxing or resizing it with learned potentials"}, "values": {"highest_mode_slope_cm-1_per_GPa": null, "highest_mode_gruneisen_parameter": null, "least_gruneisen_parameter_of_modes_from_50_cm-1": null, "modes": [{"frequency_cm-1": -59, "symmetry": "Au", "allowed_in": "neither Raman nor infrared", "gruneisen_parameter": null, "slope_cm-1_per_GPa": null, "kinetic_energy_and_motion": "O 97%; turns SO₄ groups"}, {"frequency_cm-1": -43, "symmetry": "B2u", "allowed_in": "infrared", "gruneisen_parameter": null, "slope_cm-1_per_GPa": null, "kinetic_energy_and_motion": "O 94%"}, {"frequency_cm-1": -20, "symmetry": "B2g", "allowed_in": "Raman", "gruneisen_parameter": null, "slope_cm-1_per_GPa": null, "kinetic_energy_and_motion": "O 90%; turns SO₄ groups"}, {"frequency_cm-1": 9, "symmetry": "B1g", "allowed_in": "Raman", "gruneisen_parameter": null, "slope_cm-1_per_GPa": null, "kinetic_energy_and_motion": "O 100%; turns SO₄ groups"}, {"frequency_cm-1": 41, "symmetry": "Au", "allowed_in": "neither Raman nor infrared", "gruneisen_parameter": null, "slope_cm-1_per_GPa": null, "kinetic_energy_and_motion": "Hf 60%, O 31%"}, {"frequency_cm-1": 69, "symmetry": "B3u", "allowed_in": "infrared", "gruneisen_parameter": null, "slope_cm-1_per_GPa": null, "kinetic_energy_and_motion": "Hf 66%, O 26%"}, {"frequency_cm-1": 73, "symmetry": "B3g", "allowed_in": "Raman", "gruneisen_parameter": null, "slope_cm-1_per_GPa": null, "kinetic_energy_and_motion": "O 95%; turns SO₄ groups"}, {"frequency_cm-1": 83, "symmetry": "B1g", "allowed_in": "Raman", "gruneisen_parameter": null, "slope_cm-1_per_GPa": null, "kinetic_energy_and_motion": "O 87%; turns SO₄ groups"}, {"frequency_cm-1": 94, "symmetry": "B3g", "allowed_in": "Raman", "gruneisen_parameter": null, "slope_cm-1_per_GPa": null, "kinetic_energy_and_motion": "O 89%; turns SO₄ groups"}, {"frequency_cm-1": 97, "symmetry": "Ag", "allowed_in": "Raman", "gruneisen_parameter": null, "slope_cm-1_per_GPa": null, "kinetic_energy_and_motion": "Hf 76%, O 15%"}, {"frequency_cm-1": 105, "symmetry": "Ag", "allowed_in": "Raman", "gruneisen_parameter": null, "slope_cm-1_per_GPa": null, "kinetic_energy_and_motion": "O 91%; turns SO₄ groups"}, {"frequency_cm-1": 106, "symmetry": "B2u", "allowed_in": "infrared", "gruneisen_parameter": null, "slope_cm-1_per_GPa": null, "kinetic_energy_and_motion": "O 100%"}, {"frequency_cm-1": 114, "symmetry": "Au", "allowed_in": "neither Raman nor infrared", "gruneisen_parameter": null, "slope_cm-1_per_GPa": null, "kinetic_energy_and_motion": "O 64%, Hf 28%"}, {"frequency_cm-1": 128, "symmetry": "Au", "allowed_in": "neither Raman nor infrared", "gruneisen_parameter": null, "slope_cm-1_per_GPa": null, "kinetic_energy_and_motion": "O 98%; turns SO₄ groups"}, {"frequency_cm-1": 137, "symmetry": "B1u", "allowed_in": "infrared", "gruneisen_parameter": null, "slope_cm-1_per_GPa": null, "kinetic_energy_and_motion": "Hf 49%, O 48%"}, {"frequency_cm-1": 142, "symmetry": "B2g", "allowed_in": "Raman", "gruneisen_parameter": null, "slope_cm-1_per_GPa": null, "kinetic_energy_and_motion": "Hf 59%, O 27%"}, {"frequency_cm-1": 147, "symmetry": "B3u", "allowed_in": "infrared", "gruneisen_parameter": null, "slope_cm-1_per_GPa": null, "kinetic_energy_and_motion": "O 90%; turns SO₄ groups"}, {"frequency_cm-1": 147, "symmetry": "B2u", "allowed_in": "infrared", "gruneisen_parameter": null, "slope_cm-1_per_GPa": null, "kinetic_energy_and_motion": "O 63%, Hf 26%"}, {"frequency_cm-1": 160, "symmetry": "B1u", "allowed_in": "infrared", "gruneisen_parameter": null, "slope_cm-1_per_GPa": null, "kinetic_energy_and_motion": "O 67%, Hf 31%"}, {"frequency_cm-1": 162, "symmetry": "B2u", "allowed_in": "infrared", "gruneisen_parameter": null, "slope_cm-1_per_GPa": null, "kinetic_energy_and_motion": "O 92%"}, {"frequency_cm-1": 164, "symmetry": "B3g", "allowed_in": "Raman", "gruneisen_parameter": null, "slope_cm-1_per_GPa": null, "kinetic_energy_and_motion": "O 82%"}, {"frequency_cm-1": 173, "symmetry": "Au", "allowed_in": "neither Raman nor infrared", "gruneisen_parameter": null, "slope_cm-1_per_GPa": null, "kinetic_energy_and_motion": "O 91%"}, {"frequency_cm-1": 178, "symmetry": "Ag", "allowed_in": "Raman", "gruneisen_parameter": null, "slope_cm-1_per_GPa": null, "kinetic_energy_and_motion": "O 73%, S 18%; shifts SO₄ groups"}, {"frequency_cm-1": 182, "symmetry": "B1g", "allowed_in": "Raman", "gruneisen_parameter": null, "slope_cm-1_per_GPa": null, "kinetic_energy_and_motion": "O 79%, S 17%; shifts SO₄ groups"}, {"frequency_cm-1": 192, "symmetry": "B1u", "allowed_in": "infrared", "gruneisen_parameter": null, "slope_cm-1_per_GPa": null, "kinetic_energy_and_motion": "O 59%, Hf 27%; shifts SO₄ groups"}, {"frequency_cm-1": 196, "symmetry": "B3u", "allowed_in": "infrared", "gruneisen_parameter": null, "slope_cm-1_per_GPa": null, "kinetic_energy_and_motion": "O 66%, Hf 21%; shifts SO₄ groups"}, {"frequency_cm-1": 216, "symmetry": "B1u", "allowed_in": "infrared", "gruneisen_parameter": null, "slope_cm-1_per_GPa": null, "kinetic_energy_and_motion": "O 74%, S 15%; shifts SO₄ groups"}, {"frequency_cm-1": 219, "symmetry": "B2g", "allowed_in": "Raman", "gruneisen_parameter": null, "slope_cm-1_per_GPa": null, "kinetic_energy_and_motion": "O 46%, Hf 41%"}, {"frequency_cm-1": 220, "symmetry": "Au", "allowed_in": "neither Raman nor infrared", "gruneisen_parameter": null, "slope_cm-1_per_GPa": null, "kinetic_energy_and_motion": "O 93%"}, {"frequency_cm-1": 222, "symmetry": "B2u", "allowed_in": "infrared", "gruneisen_parameter": null, "slope_cm-1_per_GPa": null, "kinetic_energy_and_motion": "O 100%"}, {"frequency_cm-1": 226, "symmetry": "B3u", "allowed_in": "infrared", "gruneisen_parameter": null, "slope_cm-1_per_GPa": null, "kinetic_energy_and_motion": "O 56%, Hf 33%; shifts SO₄ groups"}, {"frequency_cm-1": 229, "symmetry": "B1g", "allowed_in": "Raman", "gruneisen_parameter": null, "slope_cm-1_per_GPa": null, "kinetic_energy_and_motion": "Hf 94%"}, {"frequency_cm-1": 230, "symmetry": "B3g", "allowed_in": "Raman", "gruneisen_parameter": null, "slope_cm-1_per_GPa": null, "kinetic_energy_and_motion": "Hf 94%"}, {"frequency_cm-1": 237, "symmetry": "B2g", "allowed_in": "Raman", "gruneisen_parameter": null, "slope_cm-1_per_GPa": null, "kinetic_energy_and_motion": "Hf 64%, O 29%"}, {"frequency_cm-1": 240, "symmetry": "Ag", "allowed_in": "Raman", "gruneisen_parameter": null, "slope_cm-1_per_GPa": null, "kinetic_energy_and_motion": "Hf 81%"}, {"frequency_cm-1": 253, "symmetry": "Ag", "allowed_in": "Raman", "gruneisen_parameter": null, "slope_cm-1_per_GPa": null, "kinetic_energy_and_motion": "O 54%, Hf 30%, S 15%; shifts SO₄ groups"}, {"frequency_cm-1": 253, "symmetry": "B3u", "allowed_in": "infrared", "gruneisen_parameter": null, "slope_cm-1_per_GPa": null, "kinetic_energy_and_motion": "O 91%"}, {"frequency_cm-1": 284, "symmetry": "B1u", "allowed_in": "infrared", "gruneisen_parameter": null, "slope_cm-1_per_GPa": null, "kinetic_energy_and_motion": "O 82%"}, {"frequency_cm-1": 285, "symmetry": "B2g", "allowed_in": "Raman", "gruneisen_parameter": null, "slope_cm-1_per_GPa": null, "kinetic_energy_and_motion": "O 53%, Hf 26%, S 21%; shifts SO₄ groups"}, {"frequency_cm-1": 338, "symmetry": "B3u", "allowed_in": "infrared", "gruneisen_parameter": null, "slope_cm-1_per_GPa": null, "kinetic_energy_and_motion": "O 96%"}, {"frequency_cm-1": 342, "symmetry": "B1u", "allowed_in": "infrared", "gruneisen_parameter": null, "slope_cm-1_per_GPa": null, "kinetic_energy_and_motion": "O 95%"}, {"frequency_cm-1": 411, "symmetry": "B2u", "allowed_in": "infrared", "gruneisen_parameter": null, "slope_cm-1_per_GPa": null, "kinetic_energy_and_motion": "O 100%; bends SO₄ groups"}, {"frequency_cm-1": 418, "symmetry": "Au", "allowed_in": "neither Raman nor infrared", "gruneisen_parameter": null, "slope_cm-1_per_GPa": null, "kinetic_energy_and_motion": "O 100%; bends SO₄ groups"}, {"frequency_cm-1": 425, "symmetry": "B1u", "allowed_in": "infrared", "gruneisen_parameter": null, "slope_cm-1_per_GPa": null, "kinetic_energy_and_motion": "O 100%; bends SO₄ groups"}, {"frequency_cm-1": 426, "symmetry": "B3u", "allowed_in": "infrared", "gruneisen_parameter": null, "slope_cm-1_per_GPa": null, "kinetic_energy_and_motion": "O 99%; bends SO₄ groups"}, {"frequency_cm-1": 428, "symmetry": "Ag", "allowed_in": "Raman", "gruneisen_parameter": null, "slope_cm-1_per_GPa": null, "kinetic_energy_and_motion": "O 100%; bends SO₄ groups"}, {"frequency_cm-1": 432, "symmetry": "B2g", "allowed_in": "Raman", "gruneisen_parameter": null, "slope_cm-1_per_GPa": null, "kinetic_energy_and_motion": "O 99%; bends SO₄ groups"}, {"frequency_cm-1": 432, "symmetry": "B3g", "allowed_in": "Raman", "gruneisen_parameter": null, "slope_cm-1_per_GPa": null, "kinetic_energy_and_motion": "O 100%; bends SO₄ groups"}, {"frequency_cm-1": 438, "symmetry": "B1g", "allowed_in": "Raman", "gruneisen_parameter": null, "slope_cm-1_per_GPa": null, "kinetic_energy_and_motion": "O 100%; bends SO₄ groups"}, {"frequency_cm-1": 608, "symmetry": "Ag", "allowed_in": "Raman", "gruneisen_parameter": null, "slope_cm-1_per_GPa": null, "kinetic_energy_and_motion": "O 67%, S 33%; bends SO₄ groups"}, {"frequency_cm-1": 609, "symmetry": "B2u", "allowed_in": "infrared", "gruneisen_parameter": null, "slope_cm-1_per_GPa": null, "kinetic_energy_and_motion": "O 69%, S 30%; bends SO₄ groups"}, {"frequency_cm-1": 610, "symmetry": "Au", "allowed_in": "neither Raman nor infrared", "gruneisen_parameter": null, "slope_cm-1_per_GPa": null, "kinetic_energy_and_motion": "O 71%, S 28%; bends SO₄ groups"}, {"frequency_cm-1": 612, "symmetry": "B3g", "allowed_in": "Raman", "gruneisen_parameter": null, "slope_cm-1_per_GPa": null, "kinetic_energy_and_motion": "O 71%, S 29%; bends SO₄ groups"}, {"frequency_cm-1": 612, "symmetry": "B3u", "allowed_in": "infrared", "gruneisen_parameter": null, "slope_cm-1_per_GPa": null, "kinetic_energy_and_motion": "O 65%, S 34%; bends SO₄ groups"}, {"frequency_cm-1": 613, "symmetry": "B2g", "allowed_in": "Raman", "gruneisen_parameter": null, "slope_cm-1_per_GPa": null, "kinetic_energy_and_motion": "O 69%, S 30%; bends SO₄ groups"}, {"frequency_cm-1": 614, "symmetry": "B1g", "allowed_in": "Raman", "gruneisen_parameter": null, "slope_cm-1_per_GPa": null, "kinetic_energy_and_motion": "O 72%, S 28%; bends SO₄ groups"}, {"frequency_cm-1": 615, "symmetry": "B1u", "allowed_in": "infrared", "gruneisen_parameter": null, "slope_cm-1_per_GPa": null, "kinetic_energy_and_motion": "O 67%, S 32%; bends SO₄ groups"}, {"frequency_cm-1": 628, "symmetry": "B1u", "allowed_in": "infrared", "gruneisen_parameter": null, "slope_cm-1_per_GPa": null, "kinetic_energy_and_motion": "O 63%, S 37%; bends SO₄ groups"}, {"frequency_cm-1": 632, "symmetry": "Ag", "allowed_in": "Raman", "gruneisen_parameter": null, "slope_cm-1_per_GPa": null, "kinetic_energy_and_motion": "O 66%, S 32%; bends SO₄ groups"}, {"frequency_cm-1": 632, "symmetry": "B3u", "allowed_in": "infrared", "gruneisen_parameter": null, "slope_cm-1_per_GPa": null, "kinetic_energy_and_motion": "O 66%, S 32%; bends SO₄ groups"}, {"frequency_cm-1": 637, "symmetry": "B2g", "allowed_in": "Raman", "gruneisen_parameter": null, "slope_cm-1_per_GPa": null, "kinetic_energy_and_motion": "O 67%, S 33%; bends SO₄ groups"}, {"frequency_cm-1": 689, "symmetry": "B2u", "allowed_in": "infrared", "gruneisen_parameter": null, "slope_cm-1_per_GPa": null, "kinetic_energy_and_motion": "O 97%; stretches Hf–O"}, {"frequency_cm-1": 690, "symmetry": "Au", "allowed_in": "neither Raman nor infrared", "gruneisen_parameter": null, "slope_cm-1_per_GPa": null, "kinetic_energy_and_motion": "O 97%; stretches Hf–O"}, {"frequency_cm-1": 890, "symmetry": "B3u", "allowed_in": "infrared", "gruneisen_parameter": null, "slope_cm-1_per_GPa": null, "kinetic_energy_and_motion": "O 91%; stretches Hf–O"}, {"frequency_cm-1": 898, "symmetry": "B1u", "allowed_in": "infrared", "gruneisen_parameter": null, "slope_cm-1_per_GPa": null, "kinetic_energy_and_motion": "O 91%; stretches Hf–O"}, {"frequency_cm-1": 1094, "symmetry": "B3u", "allowed_in": "infrared", "gruneisen_parameter": null, "slope_cm-1_per_GPa": null, "kinetic_energy_and_motion": "O 66%, S 34%; stretches S–O antisymmetrically"}, {"frequency_cm-1": 1095, "symmetry": "Ag", "allowed_in": "Raman", "gruneisen_parameter": null, "slope_cm-1_per_GPa": null, "kinetic_energy_and_motion": "O 62%, S 38%; stretches S–O antisymmetrically"}, {"frequency_cm-1": 1101, "symmetry": "B2g", "allowed_in": "Raman", "gruneisen_parameter": null, "slope_cm-1_per_GPa": null, "kinetic_energy_and_motion": "O 96%; stretches S–O"}, {"frequency_cm-1": 1103, "symmetry": "B3u", "allowed_in": "infrared", "gruneisen_parameter": null, "slope_cm-1_per_GPa": null, "kinetic_energy_and_motion": "O 94%; stretches S–O"}, {"frequency_cm-1": 1105, "symmetry": "B1u", "allowed_in": "infrared", "gruneisen_parameter": null, "slope_cm-1_per_GPa": null, "kinetic_energy_and_motion": "O 91%; stretches S–O"}, {"frequency_cm-1": 1108, "symmetry": "B1u", "allowed_in": "infrared", "gruneisen_parameter": null, "slope_cm-1_per_GPa": null, "kinetic_energy_and_motion": "O 68%, S 32%; stretches S–O antisymmetrically"}, {"frequency_cm-1": 1112, "symmetry": "Ag", "allowed_in": "Raman", "gruneisen_parameter": null, "slope_cm-1_per_GPa": null, "kinetic_energy_and_motion": "O 83%, S 17%; stretches S–O"}, {"frequency_cm-1": 1119, "symmetry": "B2g", "allowed_in": "Raman", "gruneisen_parameter": null, "slope_cm-1_per_GPa": null, "kinetic_energy_and_motion": "O 63%, S 37%; stretches S–O antisymmetrically"}, {"frequency_cm-1": 1122, "symmetry": "Ag", "allowed_in": "Raman", "gruneisen_parameter": null, "slope_cm-1_per_GPa": null, "kinetic_energy_and_motion": "O 74%, S 26%; stretches S–O"}, {"frequency_cm-1": 1159, "symmetry": "B2u", "allowed_in": "infrared", "gruneisen_parameter": null, "slope_cm-1_per_GPa": null, "kinetic_energy_and_motion": "O 58%, S 42%; stretches S–O antisymmetrically"}, {"frequency_cm-1": 1164, "symmetry": "Au", "allowed_in": "neither Raman nor infrared", "gruneisen_parameter": null, "slope_cm-1_per_GPa": null, "kinetic_energy_and_motion": "O 57%, S 43%; stretches S–O antisymmetrically"}, {"frequency_cm-1": 1164, "symmetry": "B3g", "allowed_in": "Raman", "gruneisen_parameter": null, "slope_cm-1_per_GPa": null, "kinetic_energy_and_motion": "O 57%, S 43%; stretches S–O antisymmetrically"}, {"frequency_cm-1": 1169, "symmetry": "B1g", "allowed_in": "Raman", "gruneisen_parameter": null, "slope_cm-1_per_GPa": null, "kinetic_energy_and_motion": "O 57%, S 43%; stretches S–O antisymmetrically"}, {"frequency_cm-1": 1204, "symmetry": "B1u", "allowed_in": "infrared", "gruneisen_parameter": null, "slope_cm-1_per_GPa": null, "kinetic_energy_and_motion": "O 68%, S 32%; stretches S–O antisymmetrically"}, {"frequency_cm-1": 1233, "symmetry": "B3u", "allowed_in": "infrared", "gruneisen_parameter": null, "slope_cm-1_per_GPa": null, "kinetic_energy_and_motion": "O 65%, S 34%; stretches S–O antisymmetrically"}, {"frequency_cm-1": 1273, "symmetry": "B2g", "allowed_in": "Raman", "gruneisen_parameter": null, "slope_cm-1_per_GPa": null, "kinetic_energy_and_motion": "O 62%, S 38%; stretches S–O antisymmetrically"}], "bulk_modulus_GPa": 113, "percent_change_of_axes_for_1_percent_of_volume": {"a": 0.22, "b": 0.43, "c": 0.35}}, "ground_state": {"method": "r²SCAN", "program": "dft", "energy_above_hull_meV_per_atom": 8, "magnetic_order": "none"}, "notes_on_the_results": {"notes": ["The lines at 137 and 147 cm⁻¹ move too unevenly on the two sides to have a single slope. Squeezing and stretching give Grüneisen parameters of 1.96 and 0.81 at 137 cm⁻¹; −1.57 and −2.81 at 147 cm⁻¹. Any other figure for such a line is the mean of the two sides', and counts as no value.", "The line at 9 cm⁻¹ would turn imaginary within the range of volume, so its slope holds only close to the relaxed crystal.", "An imaginary frequency means that in r²SCAN the crystal would distort along that vibration. Moving the atoms along the vibration at 59i cm⁻¹ would lower the space group to P2_12_12_1.", "No shift counts as a value, since the structure is unstable as calculated.", "Its harmonic spectrum, by frozen waves, has a mode of 64i cm⁻¹ at q = (1/2, 0, 1/2), so the crystal may distort at 0 K, and all of this is for the undistorted structure."]}, "run_times": {"this_property": ["r²SCAN relaxation in a fixed cell, 6 runs (28 atoms, 80 k-points): from 25 s (4 steps) to 43 s (6 steps) on 16 vCPUs (AMD EPYC), summing to 3.2 min.", "r²SCAN DFPT Γ-point phonons with their ground state, 3 runs (28 atoms, 24 k-points): 2.2 to 6.4 min each on 16 vCPUs (Intel Xeon), summing to 12 min.", "Together these used 4.0 vCPU-hours."]}}